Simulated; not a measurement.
{"formula": "TlBi2Cl7", "space_group": "P-1", "property": "band gap under pressure", "method": {"name": "r²SCAN+rVV10, from cells of slightly less and more volume with the shape and atoms relaxed, at 0 K", "program": "dft", "known_error": "In our tests of r²SCAN on nine mostly stiff crystals without moments, the gap's dE/d ln V was on average 1.0 eV from the measured one and its dE/dP 7 meV per GPa, though a soft crystal's error per GPa can be many times that."}, "notes": ["The slopes leave out spin–orbit coupling, which can change them.", "The remaining notes are on the crystal's structure and ground state.", "Without spin–orbit coupling, the gap in r²SCAN+rVV10 of a compound of Pb, Bi or Po can be far wider than the real one, as it is in PbTe and Bi₂Te₃.", "With spin–orbit coupling a gap in r²SCAN+rVV10 is usually too narrow, so it needn't be nearer the real one than the gap without."], "caution": "Some of these results are doubtful; see the notes after them.", "structure": {"cell": {"a": 6.844, "b": 8.696, "c": 10.667, "alpha": 75.38, "beta": 72.25, "gamma": 73.34}, "sites": [["Tl", "2i", 0.0748, 0.165, 0.128], ["Bi", "2i", 0.318, 0.6292, 0.1637], ["Bi", "2i", 0.4215, 0.2538, 0.53], ["Cl", "2i", 0.0874, 0.2463, 0.8026], ["Cl", "2i", 0.1738, 0.3479, 0.3612], ["Cl", "2i", 0.2556, 0.4893, 0.9865], ["Cl", "2i", 0.2775, 0.8497, 0.326], ["Cl", "2i", 0.3027, 0.9467, 0.6231], ["Cl", "2i", 0.3595, 0.8708, 0.969], ["Cl", "2i", 0.3527, 0.5462, 0.6485]], "relaxed_in": "r²SCAN+rVV10", "starting_structure": "a calculated one from the Materials Project"}, "values": {"gap_slope_with_pressure_meV_per_GPa": -48.9, "gap_slope_with_log_volume_eV": 0.97, "least_direct_gap_slope_with_log_volume_eV": 1.56, "hydrostatic_bulk_modulus_GPa": 19.9}, "ground_state": {"method": "r²SCAN+rVV10", "program": "dft", "energy_above_hull_meV_per_atom": 0, "band_gap_eV": 3.58, "band_gap_with_spin_orbit_eV": 2.81, "magnetic_order": "none"}, "notes_on_the_results": {"notes": ["With 2% less and more volume (steps of 0.02 in ln V), and the shape and atoms relaxed, the pressure changes by +0.44 and −0.36 GPa, which is a bulk modulus of 19.9 GPa. Each 1% of volume changes a by 0.50%, b by 0.21% and c by 0.27%, and the angles too.", "The r²SCAN+rVV10 gap changes by −20 meV when squeezed and by +19 meV when stretched, so dE/d ln V is 0.97 eV and dE/dP is −48.9 meV per GPa.", "The least direct gap changes by −34 meV when squeezed and by +28 meV when stretched, so its dE/d ln V is 1.56 eV and its dE/dP is −78.2 meV per GPa.", "A slope of under 1 eV in the volume is within the method's error, so even its sign is unsure."]}, "run_times": {"this_property": ["r²SCAN+rVV10 relaxation in a fixed cell, 11 runs (20 atoms, 72 k-points): from 17 s (1 step) to 60 s (6 steps) on 16 vCPUs (AMD EPYC), summing to 8.0 min.", "r²SCAN+rVV10 single point with band energies, 3 runs (20 atoms, 18 k-points, bands at 61 k-points): 13 to 16 s each on 16 vCPUs (AMD EPYC), summing to 44 s.", "Together these used 2.3 vCPU-hours."]}}